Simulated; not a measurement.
{"formula": "Ga2TeSe4", "space_group": "I4/m", "property": "electronic permittivity and Born charges", "method": {"name": "HSE06 perturbation theory, with the ions held, on the structure from r²SCAN+rVV10", "program": "dft", "known_error": "In our tests of HSE06 on 19 crystals without moments, the electronic permittivity was typically 2% from the measured one, and at worst 35% too low."}, "notes": ["The indices and the reflectance, at normal incidence, hold well below the gap and above the vibrations, and the polarisability is by Clausius and Mossotti's relation. A single permittivity is a mean over directions, and the single index and the reflectance follow from the mean electronic permittivity. The principal indices are listed lowest first, and the birefringence is their spread.", "Tensors have x along a and y in the plane of a and b, and a Born tensor is that of the atom at its site's listed position, with a row for each direction of the field.", "The structure's stability wasn't tested in HSE06.", "The values leave out spin–orbit coupling.", "The remaining notes are on the crystal's structure and ground state.", "The gap in r²SCAN+rVV10 is typically 20 to 30% too narrow, by our tests."], "structure": {"cell": {"a": 7.509, "c": 6.402}, "sites": [["Ga", "4d", 0, 0.5, 0.25], ["Te", "2a", 0, 0, 0], ["Se", "8h", 0.1769, 0.3329, 0]], "relaxed_in": "r²SCAN+rVV10", "starting_structure": "a calculated one, made by putting other elements into a structure from the Materials Project or the Crystallography Open Database and relaxing it with the learned potential PET-OMat"}, "values": {"electronic_permittivity": 8.86, "refractive_index": 2.98, "principal_refractive_indices": [2.625, 3.136, 3.136], "birefringence": 0.511, "reflectance_below_the_gap": 0.247, "electronic_polarisability_Å3_per_formula_unit": 31.2, "electronic_permittivity_tensor": [[9.84, 0, 0], [0, 9.84, 0], [0, 0, 6.89]], "born_charges_e": [{"site": "Ga", "mean": 2.78, "tensor": [[2.41, 1.28, 0], [-1.28, 2.41, 0], [0, 0, 3.5]]}, {"site": "Te", "mean": 3.44, "tensor": [[5.4, -1.2, 0], [1.2, 5.4, 0], [0, 0, -0.48]]}, {"site": "Se", "mean": -2.25, "tensor": [[-1.18, -0.25, 0], [0.43, -3.93, 0], [0, 0, -1.63]]}]}, "ground_state": {"method": "r²SCAN+rVV10", "program": "dft", "energy_above_hull_meV_per_atom": 0, "magnetic_order": "none"}, "run_times": {"this_property": ["HSE06 single point (7 atoms, 3×3×3 k-mesh): 8 s on 16 vCPUs (AMD EPYC).", "HSE06 DFPT permittivity and Born charges with their ground state (7 atoms, 3×3×3 k-mesh, further k-points of its own for the field's response): 75 s on 16 vCPUs (Intel Xeon).", "Together these used 22 vCPU-minutes."]}}